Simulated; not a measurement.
{"formula": "CaAuGa5", "space_group": "P4/mmm", "property": "plasma frequency and Fermi velocity", "method": {"name": "r²SCAN", "program": "The DFT code and BoltzTraP2 26.3.1", "known_error": "In our tests on 28 metals, its plasma frequencies missed the measured ones by 13% in the median and were mostly too high, most of all in the magnets Fe and FeSn, at 1.7 and 2.6 times the measured."}, "notes": ["BoltzTraP2 interpolated the bands from 360 irreducible k-points. The sums over the Fermi surface are at 300 K, without spin–orbit coupling. The plasma frequency is Drude's, unscreened. All electrons are taken to have one mean free path λ, which isn't calculated. Correlations that make electrons heavier are left out."], "values": {"plasma_frequency_eV": 6.29, "rms_fermi_velocity_1e5_m_per_s": 9.37, "resistivity_times_mean_free_path_1e-16_ohm_m2": 12.3, "lowest_plasma_frequency_eV": 5.47, "highest_plasma_frequency_eV": 6.67, "resistivity_times_mean_free_path_along_best_axis_1e-16_ohm_m2": 11.2, "resistivity_times_mean_free_path_along_worst_axis_1e-16_ohm_m2": 15.5}, "structure": {"cell": {"a": 4.45, "c": 6.867}, "sites": [["Ca", "1a", 0, 0, 0], ["Au", "1b", 0, 0, 0.5], ["Ga", "1c", 0.5, 0.5, 0], ["Ga", "4i", 0, 0.5, 0.2893]], "relaxed_in": "r²SCAN", "starting_structure": "a calculated one from the Alexandria database"}, "ground_state": {"method": "r²SCAN", "program": "dft", "energy_above_hull_meV_per_atom": 142, "magnetic_order": "none"}, "notes_on_the_results": {"notes": ["The plasma frequency is 6.67 eV in the ab plane and 5.47 along c, with a root mean square of 6.29. On their own k-mesh, these sums have 0.34 states per eV and atom at the Fermi level.", "The resistivity times λ is 11.2 × 10⁻¹⁶ Ω m² in the ab plane and 15.5 along c, with a harmonic mean of 12.3."]}, "run_times": {"this_property": ["r²SCAN single point with band energies, 2 runs (7 atoms, 384 k-points): 16 s (bands at 72 k-points) and 17 s (bands at 160 k-points) on 4 vCPUs (Intel Xeon).", "r²SCAN single point with band energies, 3 runs (7 atoms, 384 k-points): from 6 s (bands at 320 k-points) to 9 s (bands at 360 k-points) on 16 vCPUs (AMD EPYC), summing to 22 s.", "BoltzTraP2, band interpolation and Boltzmann transport, 3 runs (7 atoms, 4 bands): from 13 s (160 irreducible k-points) to 17 s (360 irreducible k-points) on 4 vCPUs (AMD EPYC), summing to 44 s.", "Together these used 11 vCPU-minutes."]}}